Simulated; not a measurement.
{"formula": "SrRuPF", "space_group": "P4/nmm", "property": "Bader charges", "method": {"name": "r²SCAN, with Bader's analysis of the density", "program": "our DFT code", "known_error": "In our tests on over 100 crystals, our DFT code's and VASP's mean charges of an element differed by 0.01 e in the median, and by about 0.3 e at most, in perchlorates, where our DFT code's match a calculation with all the electrons."}, "notes": ["A Bader charge is not an oxidation state: in a salt it's usually smaller, and in an alloy it also counts how the atoms share the space.", "Our own script averages the atoms' charges, and gives any maximum of the density on a bond between two like atoms of a non-metal or metalloid to those atoms.", "Electrons between the atoms, as in an electride, count as an atom's unless the density has a maximum there."], "values": {"mean_charges_e": {"Sr": 1.6, "Ru": -0.14, "P": -0.6, "F": -0.87}, "mean_basin_volumes_Å3": {"Sr": 17.0, "Ru": 17.4, "P": 21.4, "F": 14.2}}, "structure": {"origin_choice": 2, "cell": {"a": 4.027, "c": 8.62}, "sites": [["Sr", "2c", 0.25, 0.25, 0.3354], ["Ru", "2a", 0.75, 0.25, 0], ["P", "2c", 0.25, 0.25, 0.8648], ["F", "2b", 0.75, 0.25, 0.5]], "relaxed_in": "r²SCAN", "starting_structure": "a calculated one from the Alexandria database"}, "ground_state": {"method": "r²SCAN", "program": "our DFT code", "energy_above_hull_meV_per_atom": 0, "magnetic_order": "none"}, "run_times": {"this_property": ["Our DFT code, r²SCAN single point with Bader charges (8 atoms, 576 k-points): 16 s on 4 vCPUs (AMD EPYC)."]}}